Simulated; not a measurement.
{"formula": "CuBS2", "space_group": "I-42d", "property": "piezoelectric response", "method": {"name": "r²SCAN, from the Berry phases and stresses of strained cells, the Born charges and the vibrations at Γ, at 0 K", "program": "dft", "known_error": "In our tests of r²SCAN on three crystals like wurtzite, d₃₃ was 2 to 20% from the measured one, and a soft crystal's coefficients, or those whose electrons' and atoms' parts largely cancel, can be much further off."}, "notes": ["The coefficients are the independent ones of one domain, in Voigt's notation, with x along a and y in the plane of a and b. e is for a held strain, and d for a free crystal.", "The remaining notes are on the crystal's structure and ground state.", "r²SCAN puts Cu's and Ag's filled d levels too high, so such a compound's gap is typically 0.6 to 1.1 eV too narrow, and can close."], "caution": "Some of these results are doubtful; see the notes after them.", "structure": {"cell": {"a": 4.988, "c": 9.041}, "sites": [["Cu", "4a", 0, 0, 0], ["B", "4b", 0, 0, 0.5], ["S", "8d", 0.303, 0.25, 0.125]], "relaxed_in": "r²SCAN", "starting_structure": "a calculated one from the Materials Project"}, "values": {"largest_longitudinal_e_C_per_m2": 0.1, "largest_longitudinal_d_pC_per_N": 0.5, "largest_shear_d_pC_per_N": 2.0, "size_of_hydrostatic_d_pC_per_N": 0.0, "largest_longitudinal_g_mV_m_per_N": 6.7, "largest_thickness_coupling_k2_percent": 0.1, "largest_shear_thickness_coupling_k2_percent": 0.2, "largest_clamped_film_e31f_C_per_m2": 0.19, "largest_harvesting_figure_GPa": 0.4, "e_C_per_m2": {"e14": -0.04, "e36": -0.19}, "d_pC_per_N": {"d14": -0.4, "d36": -2.0}, "elastic_constants_GPa": {"C11": 189, "C12": 89.1, "C13": 93.8, "C33": 180, "C44": 87.7, "C66": 96.5}}, "ground_state": {"method": "r²SCAN", "program": "dft", "energy_above_hull_meV_per_atom": 0, "magnetic_order": "none"}, "notes_on_the_results": {"notes": ["The longitudinal e is largest in size along (x, y, z) = (0.58, 0.58, 0.58), at −0.10 C/m². Of that, −0.58 comes from the electrons with the atoms held, and +0.48 from the atoms' shifts.", "A plate's most nearly longitudinal thickness vibration has a coupling k² of up to 0.1%, with the plate's normal along (x, y, z) = (0.56, 0.56, 0.61). Along it, the static permittivity with the cell held is 9.1, and the stiffness against stretching is 244 GPa. A shear thickness vibration's k² is up to 0.2%, with the normal along (x, y, z) = (0.70, 0.00, 0.71).", "In a film that its substrate holds in the plane, the transverse coefficient e₃₁,f, which is the charge on its faces for a stretch in the plane, is up to 0.19 C/m² in size, with the film's normal along c. The harvesting figure e₃₁,f²/ε is up to 0.4 GPa, with the normal along c, where the film's relative permittivity is 9.2.", "In size, the largest longitudinal d is 0.5 pC/N, along (x, y, z) = (0.58, 0.58, 0.58). The largest voltage coefficient g of a plate with electrodes on its faces, which is d over the free crystal's permittivity, both along its normal, is 6.7 mV m/N, along (x, y, z) = (0.58, 0.58, 0.57). The largest shear coefficient of any cut is 2.0 pC/N in size, with the field along c, and the shear in the plane normal to the field. The crystal isn't polar, so an equal pressure on all sides gives no polarisation.", "The electrons' and the atoms' parts largely cancel, so e and the figures that follow from it are rough."]}, "run_times": {"this_property": ["r²SCAN DFPT Γ-point phonons, permittivity and Born charges with their ground state (8 atoms, 128 k-points, 128-point k-mesh for the field's response in a reduced basis): 2.1 min on 16 vCPUs (AMD EPYC).", "r²SCAN single point with Berry-phase polarisation, 5 runs (8 atoms, 7×7×7 k-mesh): 10 to 33 s each on 4 vCPUs, summing to 1.9 min.", "Together these used 41 vCPU-minutes."]}}